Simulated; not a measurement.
{"formula": "ScTi2PtN", "space_group": "I4/mcm", "property": "orbital make-up of the electronic states", "method": {"name": "r²SCAN, with Löwdin's projections of the states", "program": "our DFT code", "known_error": "In our tests on 61 crystals, our DFT code and VASP agreed within 0.05 eV on a centre and 1 point on a share nine times in ten, but another choice of orbitals often changes a share by 10 to 60% of itself, and typically moves a centre by 0.1 eV, or by 0.3 for an early metal's d and 0.7 for a metal's p."}, "notes": ["Our DFT code projects the states on free atoms' orbitals, made orthogonal by Löwdin's method, and our own script averages over energy, so counts and shares are approximate.", "A shell's centre is the mean energy of the middle 80% of its filled states, over all its element's atoms, and its marks are the means around their 10% and 90% points. Its count includes its share of the bonds, so a formally empty shell has one too.", "What a shell has below the lowest energy that is counted, as in the 2s bands of N, O and F, is left out, so its count can be short.", "Energies are from the Fermi level, and states are counted down to −12 eV. A shell may have gaps between its marks, so its centre is a mean and needn't be a level. Weight in a distant band can pull a mark far out, and the centre too.", "Densities of states are of both spins, and are converged to about 5%, except beside narrow peaks and in dips. Those at the Fermi level are averaged over about 0.1 eV, so beside a steep edge they take in its tail.", "The rest of the states lies in shells that aren't named, such as most elements' outer s, or in no orbital, as between the atoms. Most metals' empty p shells aren't projected on, so their neighbours' counts and shares take in part of that weight.", "The d shell of Sc is wide enough to take in part of the neighbours' states, so its weight in the filled states and at the Fermi level can be too high.", "These states are calculated without spin–orbit coupling, which would split Pt 5d."], "values": {"filled_shells": {"Sc 3d": {"electrons_per_atom": 1.8, "centre_eV": -2.79, "lower_mark_eV": -5.5, "upper_mark_eV": -0.5}, "Ti 3d": {"electrons_per_atom": 2.7, "centre_eV": -2.29, "lower_mark_eV": -5.3, "upper_mark_eV": -0.4}, "Pt 5d": {"electrons_per_atom": 8.9, "centre_eV": -3.98, "lower_mark_eV": -4.7, "upper_mark_eV": -3.1}, "N 2p": {"electrons_per_atom": 4.2, "centre_eV": -4.99, "lower_mark_eV": -6.3, "upper_mark_eV": -3.5}}, "states_at_the_fermi_level_per_eV_per_atom": 0.29, "mean_states_per_eV_per_atom_in_ranges_from_the_fermi_level": {"−1.5 to 0 eV": 0.62, "−0.3 to 0 eV": 0.28, "0 to 0.3 eV": 0.55, "0 to 1.5 eV": 0.85}, "shares_at_the_fermi_level_percent": {"Ti 3d": 67, "Sc 3d": 17, "Pt 5d": 7, "N 2p": 2, "the rest": 7}, "states_at_the_fermi_level_per_eV_per_atom_of_its_element": {"Sc 3d": 0.25, "Ti 3d": 0.49, "Pt 5d": 0.11, "N 2p": 0.024}}, "structure": {"cell": {"a": 5.729, "c": 8.799}, "sites": [["Sc", "4a", 0, 0, 0.25], ["Ti", "8h", 0.1878, 0.6878, 0], ["Pt", "4b", 0, 0.5, 0.25], ["N", "4c", 0, 0, 0]], "relaxed_in": "r²SCAN", "starting_structure": "a calculated one, made by putting other elements into a structure from the Materials Project or the Crystallography Open Database and relaxing it with the learned potential PET-OMat"}, "ground_state": {"method": "r²SCAN", "program": "our DFT code", "energy_above_hull_meV_per_atom": 0, "magnetic_order": "none"}, "notes_on_the_results": {"notes": ["Within 1.5 eV of the Fermi level the density of states, per eV and atom and averaged over about 0.1 eV, is highest (1.31) at +1.35 eV. Within 1.5 eV of the Fermi level it is lowest (0.26) at −0.10 eV."]}, "run_times": {"this_property": ["Our DFT code, r²SCAN single point with density of states (10 atoms, 8×8×8 k-mesh, 15×15×15 k-mesh for the density of states): 20 s on 16 vCPUs (AMD EPYC)."]}}